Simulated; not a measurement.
{"formula": "CrNi4", "space_group": "I4/m", "property": "altermagnetism and spin splitting", "method": {"name": "r²SCAN", "program": "dft", "known_error": "Its classing of a given order agreed with a second analysis for all 137 antiferromagnets in our tests, so it is as sure as the calculated order and structure."}, "notes": ["The remaining notes are on the crystal's structure and ground state.", "r²SCAN puts the magnetic metals Cr, Fe and Co too low in energy beside many of their compounds, so one that has been made can seem unstable, most of all where that element is among its competing phases.", "r²SCAN can give a metal moments that are too large, or that the real one lacks, and can choose the wrong order."], "structure": {"cell": {"a": 5.565, "c": 3.491}, "sites": [["Cr", "2a", 0, 0, 0], ["Ni", "8h", 0.1982, 0.4007, 0]], "relaxed_in": "r²SCAN", "starting_structure": "a calculated one, made by putting other elements into a structure from the Materials Project or the Crystallography Open Database and relaxing it with the learned potential PET-OMat"}, "values": {"is_altermagnet": false, "largest_spin_moment_within_a_sphere_μB": 2.36}, "ground_state": {"method": "r²SCAN", "program": "dft", "energy_above_hull_meV_per_atom": 45, "magnetic_order": "antiferromagnetic"}, "notes_on_the_results": {"notes": ["In the calculated order, spins are parallel out to 3.49 Å, and opposed in all of the Cr–Cr pairs at 4.30 Å and in none at 5.57 Å. The real crystal's pattern can be another.", "It isn't an altermagnet, since a translation takes one spin's atoms to the other's, which makes the two spins' bands the same at every k-point. None of the orders that were searched is one."]}}